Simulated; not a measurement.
{"step": "AlH2(N(CH3)2)* → AlH(N(CH3)2)* + H*", "face": "Mo(110)", "about": "Part of a network of reactions for the thermal atomic layer deposition of Mo on itself. The slab was cut from the crystal at rev-vdW-DF2's lattice (a = 3.149 Å), and is 6.7 Å thick, with its lowest 50% of atoms held. In rev-vdW-DF2's tests of this slab with Cl, CO and an adatom, a finer k-mesh than the energies' moved an energy of adsorption by up to 0.03 eV (1.5%), a wider cell (where the site was the same) by 0.02 eV (0.8%), and more held layers by 0.02 eV (0.9%), where the percentages are of those energies' mean size. ", "method": "Plane-wave PAW DFT in our DFT code. rev-vdW-DF2 made the structures and vibrations, from starts that learned potentials proposed, and r²SCAN+rVV10, optB88-vdW and RPBE are single points on those structures. optB88-vdW is close kin to rev-vdW-DF2, so their agreement shows little, and RPBE has no dispersion, so it binds large fragments too weakly. A star marks what is adsorbed. Each fragment is alone in its cell on a clean face, where a film that grows is crowded and rough. Energies are electronic, with no zero-point energy unless they say so. The slab is Mo64, with its lowest 32 atoms held, in a cell of 1.12 nm² by 25 Å, with a dipole correction. Its k-mesh is 2×2 shifted for structures and 3×3 for energies, which are extrapolated from a Gaussian smearing of 0.2 eV. Each energy had a search for lower electronic states. rev-vdW-DF2's also tested for a magnet, and the other methods have spin only where it found one. Wavenumbers are with the slab held still, so by the reduced mass the stretch of a bond to one of its atoms is too low, by up to about half where that atom is much the lighter. Reactants and products are each at their lowest found, and apart, from runs that aren't among those timed here. Free molecules and solids were relaxed in rev-vdW-DF2 too, in cells and meshes of their own, and each method has one cutoff for them and the slab. Atoms count as bonded within 1.22 times the sum of their covalent radii plus 0.1 Å, and hollows of different stacking aren't told apart.", "search": "The learned potential PET-MAD began 18 scans and 40 guesses with the bonds half made, and refined the lowest, which it also tried at 24 other places. Another learned potential climbed from 32 copies of the lowest tops. DFT tried 2 of the lowest paths, and a lower one may exist. Moves between sites and conformers are taken to be faster than the step. One calculator jumped between all these structures, which is the likely cause of any warning on its trajectory's energy.", "known_errors": ["Against 15 barriers of small molecules on Ru, Rh, Ir and NiAl, derived from measurements (three are those of functionals that match molecular beams, one of them RPBE), the mean absolute error was 0.41 eV (46% of the mean size) in rev-vdW-DF2, 0.50 (55%) in r²SCAN+rVV10, 0.35 (39%) in optB88-vdW and 0.16 (18%) in RPBE. On average rev-vdW-DF2 put the 7 from the gas 0.56 eV (77%) too low, the 5 splittings on the surface 0.29 eV (31%) too low and the 3 recombinations 0.28 eV (22%) too high. In rev-vdW-DF2, 29 differences between them of over 0.2 eV (0.87 on average) were 58% off, and 86% had the right sign. So rev-vdW-DF2 missed our pass mark (0.2 eV and 25%, with differences under 50% off and 85% right in sign). RPBE met it. Trends between faces are barely tested. No measured case had a halogen, a precursor or a large ligand, or was on Mo or a silicide.", "In all 26 whole reactions that were checked against tabulated enthalpies (of metal halides, carbonyls and RuO₄), all four methods put the way from the gaseous precursor to the film too far uphill, by a mean 1.6 to 1.9 eV a molecule (47% to 57% of the mean size). Their spread doesn't show this error, and how it's shared among the steps is unknown.", "A random 162 steps were searched again on PET-MAD alone, about three times as hard and from another seed. In rev-vdW-DF2 its top was over 0.1 eV lower (about 14% of a typical barrier) in 24, and that much higher in 11. Only 10 of the lower ones were converged saddles that lead to the products, and those were at most 0.5 eV lower.", "As a test of the program alone, VASP made r²SCAN+rVV10 single points on the same structures for 1099 steps of smaller fragments without spin. Its barriers differed from our DFT code's by a mean 0.004 eV (0.6% of their mean size), and by at most 0.03."], "outcome": "The top is a saddle that was converged on DFT's forces, with a negative curvature along its mode. DFT relaxations from its two sides gave the structures before and after it. Those could stop at 0.05 eV/Å, so either may be a shelf and no true minimum.", "top_above_the_reactants_eV": {"rev-vdW-DF2": 0.02, "r²SCAN+rVV10": 0.01, "optB88-vdW": 0.03, "RPBE": 0.02, "range": "0.02 eV, of values near zero (0.02 eV without RPBE)"}, "top_above_the_free_molecule_eV": {"rev-vdW-DF2": -3.16, "r²SCAN+rVV10": -3.56, "optB88-vdW": -3.05, "RPBE": -1.96, "range": "1.60 eV, 55% of their mean size (0.51 eV without RPBE)", "signs": "agree"}, "reaction_energy_eV": {"rev-vdW-DF2": -0.21, "r²SCAN+rVV10": -0.19, "optB88-vdW": -0.18, "RPBE": -0.2, "range": "0.03 eV, 15% of their mean size (0.03 eV without RPBE)", "signs": "agree"}, "rates": {"about": "By transition-state theory, at kT/h over the highest in free energy of the top and the two sides, with no tunnelling, diffusion or count of equivalent paths. Where two fragments meet, a constant is per site, and is to be multiplied by both coverages. The adsorbate's atoms vibrate harmonically on a rigid slab, with imaginary modes and those under 50 cm⁻¹ raised to that, which understates the entropy of what is loosely bound.", "°C": [200, 300, 400], "forward": {"rev-vdW-DF2_zero_point_change_to_the_top_eV": -0.02, "rev-vdW-DF2_prefactor_over_the_top_at_300_°C_per_s": "5.0e+12", "log10_rate_constant_per_s": {"rev-vdW-DF2": [12.7, 12.7, 12.8], "r²SCAN+rVV10": [12.7, 12.8, 12.8], "optB88-vdW": [12.6, 12.7, 12.7], "RPBE": [12.7, 12.7, 12.7], "range": [0.1, 0.1, 0.1], "range_without_RPBE": [0.1, 0.1, 0.1]}}, "backward": {"rev-vdW-DF2_zero_point_change_to_the_top_eV": 0.02, "rev-vdW-DF2_prefactor_over_the_top_at_300_°C_per_s": "3.1e+12", "log10_rate_constant_per_s": {"rev-vdW-DF2": [9.9, 10.3, 10.7], "r²SCAN+rVV10": [10.1, 10.5, 10.8], "optB88-vdW": [10.1, 10.5, 10.8], "RPBE": [10.0, 10.4, 10.7], "range": [0.2, 0.2, 0.1], "range_without_RPBE": [0.2, 0.2, 0.1]}}, "from_the_gas": {"about": "Of an ideal gas that is trapped at every collision, and then either leaves or takes this step, on 15 sites a nm².", "collisions_per_site_and_s_at_10_Pa": [9400.0, 8600.0, 7900.0], "log10_chance_per_collision": {"rev-vdW-DF2": [0.0, 0.0, 0.0], "r²SCAN+rVV10": [0.0, 0.0, 0.0], "optB88-vdW": [0.0, 0.0, 0.0], "RPBE": [0.0, 0.0, 0.0], "range": [0.0, 0.0, 0.0], "range_without_RPBE": [0.0, 0.0, 0.0]}}}, "in_rev-vdW-DF2": {"apart": {"AlH2(N(CH3)2)*": "Al to 4 Mo; N to 1 Mo; H to 1 Mo (×2)", "AlH(N(CH3)2)*": "Al to 3 Mo; N to 1 Mo; H to 2 Mo", "H*": "H to 3 Mo"}, "along_the_path": {"before": {"eV_against_the_top_on_the_structures_mesh": -0.01, "parting_Al1–H11_Å": 1.79, "bonded": "Al to 4 Mo; N to 1 Mo; H to 1 Mo (×2)"}, "top": {"eV_against_the_top_on_the_structures_mesh": 0.0, "parting_Al1–H11_Å": 1.9, "bonded": "Al to 4 Mo; N to 1 Mo; H to 1 Mo (×2)"}, "after": {"eV_against_the_top_on_the_structures_mesh": -0.25, "parting_Al1–H11_Å": 3.29, "bonded": "Al to 4 Mo; N to 1 Mo; H to 3 Mo; H to 1 Mo"}}, "at_the_top": {"bonds_to_the_slab_Å": {"Al1–Mo(s)": [2.56, 2.6, 2.75, 3.26], "N6–Mo(s)": [2.39], "H11–Mo(s)": [1.82], "H12–Mo(s)": [1.85]}, "own_bonds_Å": {"Al1–N6": 1.91, "C2–N6": 1.47, "N6–C7": 1.47, "Al1–H11": 1.9, "Al1–H12": 1.79}, "bader_charge_e": -0.3, "bader_charges_e": {"Al1": 1.57, "C2": 0.3, "N6": -1.32, "C7": 0.3}, "work_function_eV": {"clean": 4.84, "with_it": 4.08}, "d_band_centre_of_the_bonded_atoms_when_clean_eV": -0.21, "largest_move_of_a_slab_atom_Å": 0.16, "wavenumbers_cm-1": "185i 86 103 153 166 225 254 269 285 320 345 376 415 538 780 913 1011 1061 1071 1104 1115 1199 1372 1393 1398 1405 1420 1428 1442 1548 2859 2863 2908 2911 2983 2988", "structure_Å": "Al1 0.00 0.00 1.99; C2 -2.69 0.31 3.10; H3 -3.63 0.86 2.89; H4 -2.79 -0.71 2.71; H5 -2.56 0.26 4.20; N6 -1.55 1.00 2.48; C7 -1.42 2.32 3.12; H8 -0.53 2.86 2.75; H9 -1.34 2.22 4.22; H10 -2.31 2.94 2.91; H11 0.87 1.66 1.71; H12 -0.91 -1.54 1.87; Mo(s) -1.65 1.09 0.09; Mo(s) -0.62 -1.60 0.04; Mo(s) 1.26 1.06 0.04; Mo(s) 2.12 -1.54 0.04"}}, "notes": ["No barrier was sought between the gas and its adsorbed state."], "run_times": ["a search for a fragment's poses with the learned potential PET-MAD (76 atoms): 316 s on 16 vCPUs (AMD EPYC).", "a search for a step's saddles with the learned potential PET-MAD (76 atoms): 585 s on 16 vCPUs (AMD EPYC).", "rev-vdW-DF2 search for a saddle and its ends in our DFT code, with the learned potential PET-MAD choosing the steps (76 atoms): 599 s on 16 vCPUs (AMD EPYC).", "rev-vdW-DF2 relaxation of a slab in our DFT code (64 atoms): 29 s on 16 vCPUs (AMD EPYC).", "rev-vdW-DF2 single point on a slab in our DFT code, with a search for lower electronic states, 3 runs (64 to 76 atoms): 20 to 364 s each on 16 vCPUs (AMD EPYC).", "r²SCAN+rVV10 single point on a slab in our DFT code, with a search for lower electronic states, 2 runs (64 to 76 atoms): 143 to 166 s each on 16 vCPUs (AMD EPYC).", "optB88-vdW single point on a slab in our DFT code, with a search for lower electronic states, 2 runs (64 to 76 atoms): 41 to 63 s each on 16 vCPUs (AMD EPYC).", "RPBE single point on a slab in our DFT code, with a search for lower electronic states, 2 runs (64 to 76 atoms): 45 to 135 s each on 16 vCPUs (AMD EPYC, Intel Xeon).", "searches for saddles and their ends with a learned potential, and not DFT (76 atoms): 16 s on one shared H100.", "rev-vdW-DF2 force constants of an adsorbate by finite differences in our DFT code, 2 runs (76 atoms): 644 to 1,986 s each on 16 vCPUs (AMD EPYC, Intel Xeon)."]}